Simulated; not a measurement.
{"material": "amorphous Al₅₉Sc₂₀Si₁₆Sr₅ oxide", "family": "silicate, aluminate and oxynitride glasses", "design": {"Al": 59, "Mg": 0, "Sr": 5, "La": 0, "Y": 0, "Sc": 20, "Ta": 0, "Ti": 0, "nitrogen": 0}, "nominal_atomic_percent": {"Al": 23.09, "Sc": 7.83, "Si": 6.26, "Sr": 1.96, "O": 60.86}, "method": "A learned potential (a NEP fitted to r²SCAN) cooled 15 melts of about 401 atoms from 3400 K at 7 K/ps in LAMMPS. Its dynamics became unstable in 1 more. Anions were kept from pairing in the melts, and any percentage of N in the name is of the anions. The densities and neighbours are the potential's, at 300 K, over the 15 that stayed amorphous. The mean coordination counts the anions around a cation, which lie within 2.4 Å of Al, 2.75 Å of Sc, 2.1 Å of Si and 3.3 Å of Sr. The neighbours are counted in the same way. The rest are means over small cells, which the potential quenched faster. r²SCAN in the DFT code relaxed the atoms without spin, in a cell whose volume the potential had set, and HSE06 was run on the result. A gap lies between a cell's highest filled and lowest empty levels at Γ, so tail and defect states count. The formation energy is from the elements' crystals and O₂ and N₂ molecules, with no correction. The quench is many orders of magnitude faster than any real melt's, and the glass has no hydrogen or pores, so a deposited film may be denser or lighter. This composition may crystallise or unmix when it is really melted.", "check_against_measurements": {"summary": "This method's density was compared with 56 measurements on bulk silicate, aluminate and oxynitride glasses, of which 23 were new after the potential's last refit. It was 4% low on average and 11% low at worst, in the only glass with Ta, and a change between two glasses was off by 3.7% (root mean square). Only one glass had Ti, and every one with nitrogen also had Mg, Sr, Sc, Y or La. The number density is the same quantity over the known mean mass, so it has the same errors. No deposited film was compared, and nor was any gap, formation energy or coordination number.", "properties": {"density": {"bar": "met", "least_change_taken_as_resolved": "8%"}, "number density": {"bar": "met", "least_change_taken_as_resolved": "8%"}}}, "density_g_per_cm3": {"mean": 3.065, "standard_error": 0.011}, "atoms_per_nm3": {"mean": 80.376, "standard_error": 0.297}, "mean_coordination": {"mean": 4.746, "standard_error": 0.012}, "formation_energy_ev_per_atom": {"mean": -3.221, "standard_error": 0.005}, "r2scan_gap_ev": {"mean": 4.362, "standard_error": 0.101}, "hse06_gap_ev": {"mean": 5.49, "standard_error": 0.099}, "each_glass_density_g_per_cm3": [3.084, 3.032, 3.066, 3.046, 3.107, 2.988, 3.035, 3.069, 3.015, 3.092, 3.04, 3.143, 3.043, 3.076, 3.132], "neighbours": {"Al": {"O": {"number": 4.361, "distance_angstrom": 1.814}}, "Sc": {"O": {"number": 5.8, "distance_angstrom": 2.168}}, "Si": {"O": {"number": 4.019, "distance_angstrom": 1.636}}, "Sr": {"O": {"number": 7.407, "distance_angstrom": 2.718}}}, "small_cells": {"asked": 6, "relaxed": 6, "with_hse06": 6, "whose_relaxation_ended_early": 0, "with_crystalline_order": 0}, "run_times": ["a learned potential's quench at 7 K/ps in LAMMPS, 4 melts to a run, 4 runs (401 atoms): 3,171 to 3,285 s each on 4 vCPUs (AMD EPYC).", "a learned potential's quench of 6 small cells in LAMMPS (79 atoms): 360 s on 4 vCPUs (AMD EPYC).", "r²SCAN relaxation, 6 runs (77 to 82 atoms): 17 to 77 s each on 16 vCPUs (AMD EPYC).", "r²SCAN single point, 6 runs (77 to 82 atoms): 6 to 11 s each on 16 vCPUs (AMD EPYC).", "HSE06 single point, 6 runs (77 to 82 atoms): 15 to 24 s each on 16 vCPUs (AMD EPYC, Intel Xeon)."]}